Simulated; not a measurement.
{"formula": "Ti5PtZn2", "space_group": "I4/mmm", "property": "relaxed structure and formation energy", "method": {"name": "r²SCAN", "program": "dft", "known_error": "On alloys and other crystals with few anions or none in our tests, it missed measured formation enthalpies by 0.05 eV per atom and volumes by 1.5% on average. Its competing phases and elements may have used any of our builds. Put on one zero, their energies agreed within 0.13 meV per atom in nine of ten, but about one magnetic run in fifty ended in another state."}, "notes": ["A learned potential took the relaxation's first steps, and DFT finished it. No distortion of lower symmetry was looked for, except any that an order of spins or orbitals brings, so the crystal may be unstable against one.", "The values with spin–orbit coupling rest on a further run, with no atom moved and the spins started along c. All the others leave it out.", "The hull is built from a list of measured and predicted phases of these elements, in the same method. Most of those were relaxed by a learned potential and then loosely by DFT, which in a few left the potential's cell as it was.", "In our tests the cohesive energies of 22 transition metals missed by 0.4 eV per atom on average, and a compound carries its elements' errors in proportion.", "The states at the Fermi level are averaged over about 0.1 eV.", "A label such as Ti1 counts that element's sites, in the structure's order.", "The formation energy is relative to ω-Ti (lower in r²SCAN than its usual form), fcc Pt and hcp Zn.", "Our list of phases has no other structure of this formula, so none was compared.", "r²SCAN can give a metal moments that are too large, or that the real one lacks, and can choose the wrong order."], "values": {"formation_energy_eV_per_atom": -0.384, "energy_above_hull_meV_per_atom": 94, "cohesive_energy_eV_per_atom": 4.39, "band_gap_eV": 0.0, "states_at_fermi_level_per_eV_per_atom": 0.85, "unenhanced_sommerfeld_coefficient_mJ_per_K2_per_mol_of_atoms": 2.0, "density_g_per_cm3": 7.43, "volume_Å3_per_atom": 15.79, "magnetic_order": "antiferromagnetic", "kind_of_order_is_decided_in_this_method": true, "net_moment_μB_per_formula_unit": 0.0, "formation_energy_with_spin_orbit_eV_per_atom": -0.387, "band_gap_with_spin_orbit_eV": 0.0, "states_at_fermi_level_with_spin_orbit_per_eV_per_atom": 0.85, "dimensions_of_bonding": 3, "is_polar": false, "nearest_neighbours_Å": {"Ti–Pt": 2.74, "Ti–Ti": 2.74, "Zn–Zn": 2.74}, "neighbours": {"Ti1": "4 Pt at 2.74 Å and 8 Ti at 2.92 Å [cuboctahedron]", "Ti2": "6 Ti (4 at 2.74 and 2 at 2.92 Å), 4 Zn (2 at 2.78 and 2 at 2.81 Å) and 2 Pt at 2.92 Å [cuboctahedron]", "Pt": "12 Ti (4 at 2.74 and 8 at 2.92 Å) [cuboctahedron]", "Zn": "4 Zn at 2.74 Å and 8 Ti (4 at 2.78 and 4 at 2.81 Å) [cuboctahedron]"}, "shortest_distances_of_other_pairs_Å": {"Pt–Pt": 3.88}, "lowest_mixture_of_other_formulas": [{"formula": "Ti3Pt", "space_group": "Pm-3n", "share_of_atoms": 0.5, "formation_energy_eV_per_atom": -0.694, "structure_is_from": "the Materials Project"}, {"formula": "TiZn", "space_group": "P4/mmm", "share_of_atoms": 0.5, "formation_energy_eV_per_atom": -0.263, "structure_is_by_analogy": true}], "energy_above_that_mixture_meV_per_atom": 94}, "structure": {"cell": {"a": 3.876, "c": 16.814}, "sites": [["Ti", "2a", 0, 0, 0], ["Ti", "8g", 0, 0.5, 0.1302], ["Pt", "2b", 0, 0, 0.5], ["Zn", "4e", 0, 0, 0.2511]], "relaxed_in": "r²SCAN", "before_relaxation": {"source": "a calculated one from the Alexandria database", "space_group": "I4/mmm", "cell": {"a": 3.87, "c": 16.917}, "sites": [["Ti", "2a", 0, 0, 0], ["Ti", "8g", 0, 0.5, 0.1286], ["Pt", "2b", 0, 0, 0.5], ["Zn", "4e", 0, 0, 0.2518]]}}, "run_times": {"relaxation_and_ground_state": ["The learned potential PET-MAD, first guess at the structure, which DFT may not use (8 atoms): 12 s on 4 vCPUs (AMD EPYC).", "r²SCAN single point, 9 runs (8 atoms): from 9 s (243 k-points, light settings) to 64 s (243 k-points, spin-polarised, light settings) on 4 vCPUs (Intel Xeon), summing to 4.4 min.", "r²SCAN single point, 10 runs (spin-polarised): from 10 s (16 atoms, 196 k-points, light settings) to 4.1 min (32 atoms, 288 k-points) on 16 vCPUs, summing to 7.4 min.", "r²SCAN relaxation, 3 runs (spin-polarised): from 20 s (8 atoms, 400 k-points, 6 steps) to 2.1 min (32 atoms, 96 k-points, 6 steps) on 16 vCPUs (Intel Xeon), summing to 3.5 min.", "r²SCAN single point, 2 runs (8 atoms, 243 k-points, spin-polarised, light settings): 1.7 to 2.5 min each on 4 vCPUs (Intel Xeon).", "r²SCAN single point, 2 runs (16 atoms, 196 k-points, spin-polarised, light settings): 30 to 52 s each on 16 vCPUs (AMD EPYC).", "r²SCAN single point with band energies (8 atoms, 1,152 k-points, bands at 157 k-points, spin-polarised): 63 s on 16 vCPUs (Intel Xeon).", "r²SCAN single point with density of states (8 atoms, 144 k-points, 1,152-point k-mesh for the density of states, spin-polarised): 15 s on 16 vCPUs (AMD EPYC).", "r²SCAN+SOC single point with density of states (8 atoms, 144 k-points, 1,152-point k-mesh for the density of states): 37 s on 16 vCPUs (Intel Xeon).", "Together these used 4.4 vCPU-hours."]}}